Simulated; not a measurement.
{"formula": "CrGa4", "space_group": "Im-3m", "property": "orbital make-up of the electronic states", "method": {"name": "r²SCAN, with Löwdin's projections of the states", "program": "our DFT code", "known_error": "In our tests on 61 crystals, our DFT code and VASP agreed within 0.05 eV on a centre and 1 point on a share nine times in ten, but another choice of orbitals often changes a share by 10 to 60% of itself, and typically moves a centre by 0.1 eV, or by 0.3 for an early metal's d and 0.7 for a metal's p."}, "notes": ["Our DFT code projects the states on free atoms' orbitals, made orthogonal by Löwdin's method, and our own script averages over energy, so counts and shares are approximate.", "A shell's centre is the mean energy of the middle 80% of its filled states, over all its element's atoms, and its marks are the means around their 10% and 90% points. Its count includes its share of the bonds, so a formally empty shell has one too.", "Energies are from the Fermi level, and states are counted down to −17 eV. A shell may have gaps between its marks, so its centre is a mean and needn't be a level. Weight in a distant band can pull a mark far out, and the centre too.", "Densities of states are of both spins, and are converged to about 5%, except beside narrow peaks and in dips. Those at the Fermi level are averaged over about 0.1 eV, so beside a steep edge they take in its tail.", "The rest of the states lies in shells that aren't named, such as most elements' outer s, or in no orbital, as between the atoms. Most metals' empty p shells aren't projected on, so their neighbours' counts and shares take in part of that weight."], "structure": {"cell": {"a": 5.6}, "sites": [["Cr", "2a", 0, 0, 0], ["Ga", "8c", 0.25, 0.25, 0.25]], "relaxed_in": "r²SCAN", "starting_structure": "a calculated one from the Materials Project"}, "values": {"filled_shells": {"Cr 3d": {"electrons_per_atom": 5.6, "centre_eV": -1.29, "lower_mark_eV": -3.9, "upper_mark_eV": -0.4}, "Ga 4s": {"electrons_per_atom": 1.1, "centre_eV": -5.78, "lower_mark_eV": -8.9, "upper_mark_eV": -2.5}, "Ga 4p": {"electrons_per_atom": 1.9, "centre_eV": -3.04, "lower_mark_eV": -7.7, "upper_mark_eV": -0.8}}, "states_at_the_fermi_level_per_eV_per_atom": 0.077, "mean_states_per_eV_per_atom_in_ranges_from_the_fermi_level": {"−1.5 to 0 eV": 0.95, "−0.3 to 0 eV": 0.19, "0 to 0.3 eV": 0.04, "0 to 1.5 eV": 0.19}, "shares_at_the_fermi_level_percent": {"Cr 3d": 64, "Ga 4p": 32, "Ga 4s": 2, "the rest": 2}, "states_at_the_fermi_level_per_eV_per_atom_of_its_element": {"Cr 3d": 0.25, "Ga 4s": 0.002, "Ga 4p": 0.031}}, "ground_state": {"method": "r²SCAN", "program": "our DFT code", "energy_above_hull_meV_per_atom": 0, "magnetic_order": "none"}, "notes_on_the_results": {"notes": ["Within 1.5 eV of the Fermi level the density of states, per eV and atom and averaged over about 0.1 eV, is highest (1.83) at −1.10 eV. It stays above half of that from −1.38 to −0.78 eV. Within 1.5 eV of the Fermi level it is lowest (0.035) at +0.15 eV."]}, "run_times": {"this_property": ["Our DFT code, r²SCAN single point with density of states (5 atoms, 9×9×9 k-mesh, 17×17×17 k-mesh for the density of states): 14 s on 4 vCPUs (Intel Xeon)."]}}